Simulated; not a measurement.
{"step": "Si• + HCl → Si–Cl + H", "site": "a dangling bond on Si, backed by two C and one N", "place": "0.6 Å into the 4H-SiC from interface 1, 4H-SiC(11-20) under nitrided SiO₂", "stack": "nitrided SiO₂ on 4H-SiC(11-20)", "series": ["a molecule that passivates one dangling bond and frees an H atom (at H162, a dangling bond on Si, backed by two C and one N) in a stack of nitrided SiO₂ on 4H-SiC(11-20), by the molecule"], "model": "The clean cell has 251 atoms and is 10.7 × 10.1 Å in the plane. It repeats 15 Å of 4H-SiC and 12 Å of amorphous SiO₂, with no vacuum. In the plane the 4H-SiC has r²SCAN's lattice constant (a = 3.078 Å). The film is one small, fully bonded network of about 2.3 g/cm³, which stands in for the glass. Each face has seven Si–O and one C–Si bonds to the film, with six threefold N atoms in place of C. The cell is one of 48 networks that were annealed by switching bonds under a model of springs, with four H atoms on chosen sorts of site. The learned potential PET-MAD relaxed the lowest, and r²SCAN chose among eight for a low energy, a clean gap, a small field in the channel and a usual density. The cell was aged until 47 anneals and pushes with PET-MAD proposed nothing that r²SCAN put 0.01 eV lower. r²SCAN then relaxed its atoms and its period. A real interface has many local structures, and this is only one.", "method": "Plane-wave PAW DFT in our DFT code, with waves that fade out about a cutoff of 510 eV and end at 561, the one k-point (¼, ¼, ¼) and 0.01 eV of Gaussian smearing. A model of springs sketched routes for this step, with its possible partners and the sides from which they meet. A learned potential followed those, and proposed 3 routes. The meta-GGA r²SCAN took a single point at each one's top, and relaxed the ends of each, with all atoms free in a fixed lattice. It ran a climbing-image nudged elastic band of five inner images on 1 of them. The screened hybrid HSE06 then relaxed that route's ends and band again. The values in the double range-separated hybrid HISS and the long-range corrected hybrid LC-ωPBE are single points on HSE06's structures. The values in r²SCAN+rVV10 and the GGA RPBE are single points on r²SCAN's structures. The periodic images of each stage's fitted dipole are removed by this study's own model of layered dielectrics. Every functional's start, top and end were solved with a search for lower electronic states. This is one step at one site of one model, and another mechanism can be lower. The energies have no vibrations, tunnelling or temperature.", "known_errors": "Against 10 measured activation energies of H₂'s reaction with dangling bonds and of the H's loss, with zero-point terms, HSE06 was 0.35 eV off on average (16% of their size). That missed our marks, but beat predicting no change between like cases. The others' mean misses were: HISS 0.36 eV (17%), r²SCAN 0.39 eV (18%). At the Si and Ge of a channel, its barriers counted from H₂ in the gas were on average 0.33 eV too low (21%), and its energies to free an H atom 0.48 eV too high (18%). Some of the measured barriers count from H₂ dissolved in the oxide, which could move that first error by 0.1 eV (6%) either way. Those are all in Si, SiGe, SiC or SiO₂, and no other material's, passivant's or step's energy was checked. In 162 cases drawn at random, a wider search from another seed found a top over 0.1 eV lower in r²SCAN for 11, by up to 1.05 eV (65% of its barrier). In 124 cases, VASP's r²SCAN barrier on the same structures differed by 0.01 eV on average (0.9%). A site alone was relaxed once from the clean stack's structure, with no search for lower forms. ", "notes": ["In HSE06 and r²SCAN the start lies under 0.03 eV below the top, and so is hardly a minimum.", "In r²SCAN another route's start, with the reactants placed otherwise, lies 0.22 eV under this one's, so the barrier from there is that much higher.", "In r²SCAN another route's end, with the products placed otherwise, lies 0.75 eV under this one's, so the barrier from there is that much higher."], "conventions": "The reaction energy is the end's less the start's. Each is this route's own local minimum, with the reactants or the products side by side, and their lowest form can lie well under it. Atoms keep their numbers in the clean stack, but for added ones and the site's own H, which follow those, and z runs across the layers. Each near atom is given in one periodic image, so a bond may cross the cell's edge. An IAO charge is an atom's charge in our DFT code's intrinsic atomic orbitals.", "bonds_in_HSE06": {"broken": ["Cl252–H253"], "formed": ["Si157–Cl252"]}, "barrier_eV": {"HSE06": 0.01, "HISS": 0.01}, "reverse_barrier_eV": {"HSE06": 0.43, "HISS": 0.4}, "reaction_energy_eV": {"HSE06": -0.42, "HISS": -0.39}, "agreement_of_the_functionals": {"spread_of_the_barrier": "0.01 eV, where HSE06's barrier is 0.01 eV", "all_give_the_reaction_energy_one_sign": true}, "paths": {"HSE06": {"distance_along_it_angstrom": [0.0, 0.37, 1.06, 1.52, 2.24, 2.79, 3.47], "uncorrected_energy_eV": [0.0, 0.01, -0.13, -0.15, -0.18, -0.34, -0.42], "lengths_angstrom": {"Si157–Cl252": [2.86, 2.93, 2.97, 2.77, 2.28, 2.11, 2.06], "Cl252–H253": [1.28, 1.29, 1.42, 1.63, 1.9, 2.11, 2.34]}}}, "rates": {"about": "Estimates as (kT/h) exp(−barrier/kT), with any zero-point term above, and with no entropy or tunnelling. They are for atoms that already lie as at that end, so the supply of a reactant isn't in them. A barrier under 0.15 eV has none, nor has a path with no top between its ends, or an end that is held or that lies over a dip. The isotope ratio is from the harmonic partition functions of the modes above. An error of 0.1 eV is a factor of 18 at 125 °C, and of 6 at 400 °C.", "reverse at 125 °C": {"log10_per_second": {"HSE06": 6.3, "HISS": 6.7}, "spread_in_decades": 0.6, "rate_over_that_with_D_for_every_moving_H": 0.6}, "reverse at 400 °C": {"log10_per_second": {"HSE06": 9.3, "HISS": 9.5}, "spread_in_decades": 0.4, "rate_over_that_with_D_for_every_moving_H": 0.9}}, "electrons_in_HSE06": {"gap of 4H-SiC, eV": 3.13, "start": {"iao_charges": {"Cl252": -0.1, "H253": 0.23, "Si157": 0.82}, "hirshfeld_spins": {"Si157": 0.51, "Cl252": 0.11}, "localised orbitals over the valence edge of 4H-SiC": [{"eV": 1.59, "spin": "up", "filling": 1.0, "largest_shares": {"Si157": 0.43, "Cl252": 0.11, "C144": 0.09}}]}, "top": {"iao_charges": {"Cl252": -0.12, "H253": 0.21, "Si157": 0.84}, "hirshfeld_spins": {"Si157": 0.5, "Cl252": 0.11}, "localised orbitals over the valence edge of 4H-SiC": [{"eV": -2.5, "spin": "down", "filling": 1.0, "largest_shares": {"Cl252": 0.19, "O244": 0.04, "O231": 0.03}}, {"eV": 1.38, "spin": "up", "filling": 1.0, "largest_shares": {"Si157": 0.39, "H253": 0.11, "Cl252": 0.1, "C144": 0.09}}, {"eV": 3.57, "spin": "down", "filling": 0.0, "largest_shares": {"Si157": 0.28, "H253": 0.07, "Cl252": 0.05, "C144": 0.05}}]}, "end": {"iao_charges": {"Cl252": -0.24, "H253": 0.0, "Si157": 1.15}, "hirshfeld_spins": {"H253": 0.42, "Cl252": 0.1, "N156": 0.09}, "localised orbitals over the valence edge of 4H-SiC": [{"eV": -0.09, "spin": "up", "filling": 1.0, "largest_shares": {"H253": 0.3, "N156": 0.16, "Cl252": 0.1, "C144": 0.06}}, {"eV": 2.76, "spin": "down", "filling": 0.0, "largest_shares": {"H253": 0.44, "Cl252": 0.08, "N156": 0.07}}]}}, "ends_in_HSE06": {"start": [{"atom": "Cl252", "bonds_angstrom": {"H253": 1.278}}, {"atom": "H253", "bonds_angstrom": {"Cl252": 1.278}}, {"atom": "Si157", "bonds_angstrom": {"N148": 1.773, "C144": 1.888, "C158": 1.91}, "bond_angles_degrees": [103.7, 112.9, 115.4]}], "end": [{"atom": "Cl252", "bonds_angstrom": {"Si157": 2.057}}, {"atom": "H253", "bonds_angstrom": {}}, {"atom": "Si157", "bonds_angstrom": {"N148": 1.763, "C158": 1.889, "C144": 1.893, "Cl252": 2.057}, "bond_angles_degrees": [99.7, 101.5, 106.9, 111.6, 117.0, 120.0]}]}, "near_atoms_in_HSE06_angstrom": {"start": {"H253": [-0.13, 0.12, 0.3], "Cl252": [1.06, -0.12, 0.7], "O228": [-1.67, -0.97, 1.32], "Si157": [1.15, 0.5, -2.09], "O220": [-1.47, 1.64, 1.68], "O198": [-1.52, -2.23, -0.91], "Si188": [-1.56, -2.41, 0.66], "O243": [-1.33, 2.62, -0.73], "Si183": [-2.12, 0.26, 2.24], "C158": [1.18, 2.41, -2.01], "O194": [1.75, 2.87, 0.88], "N156": [-2.6, -0.14, -2.29], "N148": [2.74, -0.28, -2.25], "C144": [0.18, -0.16, -3.57], "Si151": [-0.57, 3.1, -2.09], "Si155": [-2.48, -1.91, -2.16], "Si137": [-1.58, 0.48, -3.58], "Si147": [2.77, -2.02, -1.97], "Si174": [2.17, 3.24, -0.64], "O231": [3.44, -0.88, 1.69], "O244": [2.51, 1.27, 2.9], "Si143": [0.25, -2.06, -3.55], "C138": [-1.56, 2.38, -3.53], "Si139": [2.02, 3.01, -3.6], "Si129": [3.72, 0.44, -3.55], "Si125": [1.09, 0.47, -5.11]}, "top, those over 0.1 Å from the start": {"H253": [0.0, 0.0, 0.0]}, "end, those over 0.1 Å from the start": {"H253": [-0.87, 0.75, -1.54], "Cl252": [0.77, -0.12, -0.12], "O243": [-1.37, 2.76, -0.71], "O231": [3.28, -0.85, 1.64]}}, "run_times": ["r²SCAN relaxation in our DFT code (251 atoms): 35 s on 16 vCPUs (AMD EPYC).", "r²SCAN single point with a search for lower states in our DFT code, 2 runs (250 to 251 atoms): 76 to 155 s each on 16 vCPUs (AMD EPYC).", "sketches of the reaction's routes from a model of springs: 3 s on 2 vCPUs (AMD EPYC).", "searches for saddles and their ends with a learned potential, and not DFT (252 atoms): 42 s on one shared H100.", "r²SCAN single point in our DFT code, 3 runs (252 atoms): 51 to 82 s each on 16 vCPUs (AMD EPYC, Intel Xeon 6975P-C).", "r²SCAN relaxation of a reaction's end in our DFT code, 8 runs (250 to 252 atoms): 77 to 625 s each on 16 vCPUs (AMD EPYC, Intel Xeon, Intel Xeon 6975P-C).", "r²SCAN elastic band in our DFT code (252 atoms): 1,470 s on 16 vCPUs (Intel Xeon).", "r²SCAN single point with a search for lower states in our DFT code, 4 runs (251 to 252 atoms): 11 to 15 s each on one H100.", "r²SCAN relaxation of a reaction's end in our DFT code (251 atoms): 10 s on one H100.", "HSE06 relaxation in our DFT code (251 atoms): 246 s on 16 vCPUs (AMD EPYC).", "HSE06 single point with a search for lower states in our DFT code, 2 runs (250 to 251 atoms): 25 to 27 s each on one H200.", "HSE06 relaxation of a reaction's end in our DFT code, 3 runs (251 to 252 atoms): 19 to 25 s each on one H100.", "HSE06 elastic band in our DFT code (252 atoms): 161 s on one H100.", "HSE06 single point with a search for lower states in our DFT code, 4 runs (251 to 252 atoms): 28 to 39 s each on one H100.", "HSE06 relaxation of a reaction's end in our DFT code (250 atoms): 17 s on one H200.", "HISS single point with a search for lower states in our DFT code, 4 runs (251 to 252 atoms): 43 to 68 s each on one H100.", "HISS single point with a search for lower states in our DFT code, 2 runs (250 to 251 atoms): 45 s each on one H200.", "RPBE single point with a search for lower states in our DFT code, 4 runs (251 to 252 atoms): 10 to 14 s each on one H100.", "RPBE single point with a search for lower states in our DFT code, 2 runs (250 to 251 atoms): 72 to 109 s each on 16 vCPUs (AMD EPYC).", "r²SCAN+rVV10 single point with a search for lower states in our DFT code, 4 runs (251 to 252 atoms): 10 to 16 s each on one H100.", "r²SCAN+rVV10 single point with a search for lower states in our DFT code, 2 runs (250 to 251 atoms): 129 to 166 s each on 16 vCPUs (AMD EPYC).", "LC-ωPBE single point with a search for lower states in our DFT code, 4 runs (251 to 252 atoms): 60 to 77 s each on one H100.", "LC-ωPBE single point with a search for lower states in our DFT code, 2 runs (250 to 251 atoms): 67 to 84 s each on one H200.", "r²SCAN displacements of hydrogen in our DFT code, 3 runs (252 atoms): 413 to 665 s each on 16 vCPUs (Intel Xeon)."]}